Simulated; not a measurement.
{"formula": "FeB4", "space_group": "Pnnm", "property": "dilute substitutional solute", "of": {"solute": "Y", "on_the_site_of": "Fe"}, "method": {"name": "r²SCAN supercell, relaxed in a fixed cell and corrected for its strain", "program": "dft", "known_error": "In pure non-magnetic metals, plain r²SCAN missed 22 measured heats of solution by 0.13 eV on average and up to 0.5, 32 changes of volume by 0.6 Å³ and up to 3.8, with transition metals' the worst, and 18 bindings with a vacancy by 0.07 eV and up to 0.2, and all three heats at saturation were 0.3 to 0.7 eV too high; no compound was checked; no magnet was checked in this functional."}, "notes": ["One atom of Y took the place of one of Fe in a ferromagnetic supercell of 100 atoms that repeats every 9.2 Å, and the atoms were relaxed in the fixed cell.", "The remaining notes are on the crystal's structure and ground state.", "The measured crystal that matches it was made under high pressure, and may be only metastable at normal pressure.", "r²SCAN puts the magnetic metals Cr, Fe and Co too low in energy beside many of their compounds, so one that has been made can seem unstable, most of all where that element is among its competing phases."], "caution": "The crystal's structure or ground state is in some doubt; see the notes after the results.", "structure": {"cell": {"a": 4.516, "b": 5.251, "c": 2.997}, "sites": [["Fe", "2a", 0, 0, 0], ["B", "4g", 0.1618, 0.3731, 0], ["B", "4g", 0.2478, 0.6874, 0]], "relaxed_in": "r²SCAN", "starting_structure": "a measured one from the Crystallography Open Database"}, "values": {"replaces": "Fe", "heat_of_solution_from_its_element_eV": 5.91, "chemical_potential_of_the_replaced_atom_for_that_heat_from_its_element_eV": -0.53, "heat_of_solution_at_saturation_eV": 9.35, "change_of_volume_Å3_per_solute_atom": 16.6}, "ground_state": {"method": "r²SCAN", "program": "dft", "energy_above_hull_meV_per_atom": 14, "magnetic_order": "ferromagnetic", "kind_of_order_is_decided_in_this_method": false}, "notes_on_the_results": {"notes": ["Its heat of solution on Fe is 5.91 eV, counted from hcp Y (space group P6_3/mmc, ferromagnetic in r²SCAN, unlike the real metal; the moments lower that metal by about 40 meV per Y atom). That is for the growth of the host that favours the solute most, with a chemical potential, counted from the element at 0 K, of −0.53 eV for Fe, in equilibrium with elemental B and solid FeB from the Materials Project. At saturation the heat on Fe is 9.35 eV, with chemical potentials, counted from the elements at 0 K, of −3.45 eV for Y and −0.53 eV for Fe, in equilibrium with elemental B, solid FeB from the Materials Project and solid YB₁₂ from the Materials Project. The higher the heat at saturation, the less dissolves there. The other elements' sites weren't calculated, and may be cheaper.", "Relaxing moves the nearest atoms: 12 B by 0.15 Å outwards on average. The Y stays on the site, and as nearest neighbours has 12 B at 2.16 to 2.39 Å. By the cell's stress and the host's bulk modulus, each atom of Y would swell the crystal by 16.6 Å³, or 233% of a mean atom's volume. For the fixed cell's strain, 0.23 eV has been taken off its energy there. For a large misfit, larger cells changed the heats by up to 0.2 eV in our three tests, and may change them by more. The Y has next to no moment. It changes the crystal's net moment by −3.61 μB. The supercell loses most of its net moment, so a lone defect's effect on the moment may be very different.", "No site between the atoms was calculated. The cell was relaxed again after the Y had been pushed 0.3 Å off its place, so that no symmetry could hold it. That relaxation gained 0.06 eV for the lone Y on Fe, but a later run or check failed there, so the results above leave that out. A lower form may still have been missed. Zero-point motion and the entropy of vibrations are left out.", "The remaining notes are on the crystal's structure and ground state.", "The magnetic order is undecided, since the lowest states are too close to rank with confidence. DFT often gives a metal weak moments that the real one lacks, so this one's may not be real."]}, "run_times": {"this_property": ["Choice of a supercell: 2 s on 16 vCPUs (AMD EPYC).", "r²SCAN single point (10 atoms, 1,920 k-points, spin-polarised): 48 s on 16 vCPUs (AMD EPYC).", "r²SCAN single point, 5 runs (spin-polarised): from 42 s (10 atoms, 1,920 k-points) to 13 min (100 atoms, 192 k-points) on 16 vCPUs (AMD EPYC), summing to 37 min.", "r²SCAN relaxation in a fixed cell, 4 runs (100 atoms, 24 k-points, spin-polarised): from 2.2 min (8 steps) to 4.2 min (9 steps) on 16 vCPUs (AMD EPYC), summing to 13 min.", "Together these used 13 vCPU-hours.", "Its runs, timed or not, include those on the perfect crystal, but not any shared ones behind its elements' energies and its competing phases."]}}